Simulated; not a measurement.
{"formula": "Mn3RuN", "space_group": "Pmmm", "property": "electric field gradients and quadrupole couplings", "method": {"name": "r²SCAN", "program": "dft", "known_error": "In our tests on 74 crystals, none a known magnet or with a U, 83 quadrupole couplings lay typically 10% from the measured ones, but small ones can be far off, and in four salts with nearly degenerate d orbitals Fe's Mössbauer splittings were mostly 1.6 to 3 times too large."}, "notes": ["The gradients are for atoms at rest. Vzz is the tensor's principal value of largest size. A coupling is the size of eQVzz/h, for the isotope's tabulated quadrupole moment Q (Stone, IAEA, INDC(NDS)-0833, 2021). A site's number counts its element's sites in the structure's order.", "The gradients are those of the magnetic state, whose order, uneven filling of the orbitals or slight distortion can give a site a gradient or an asymmetry that the structure's symmetry forbids. Where it makes a site's atoms differ, the largest is given. An NQR line leaves out the hyperfine field of that order, which would split it.", "The remaining notes are on the crystal's structure and ground state.", "r²SCAN can give a metal moments that are too large, or that the real one lacks, and can choose the wrong order.", "r²SCAN's large moments on Mn made several metals' volumes over 5% too large in our tests."], "caution": "Some of these results are doubtful; see the notes after them.", "structure": {"cell": {"a": 2.772, "b": 3.886, "c": 5.501}, "sites": [["Mn", "1a", 0, 0, 0], ["Mn", "2t", 0.5, 0.5, 0.2682], ["Ru", "1c", 0, 0, 0.5], ["N", "1e", 0, 0.5, 0]], "relaxed_in": "r²SCAN", "starting_structure": "a calculated one from the Alexandria database"}, "values": {"sites": {"Mn1": {"Vzz_1e21_V_per_m2": -6.49, "asymmetry": 0.98, "isotope": "55Mn", "quadrupole_coupling_size_MHz": 51.8, "highest_NQR_line_MHz": 13.7}, "Mn2": {"Vzz_1e21_V_per_m2": -2.05, "asymmetry": 0.15, "Vzz_axis": "at 24° to its shortest bond (to N)", "isotope": "55Mn", "quadrupole_coupling_size_MHz": 16.4, "highest_NQR_line_MHz": 4.89}, "Ru": {"Vzz_1e21_V_per_m2": 3.89, "asymmetry": 0.77, "isotope": "101Ru", "quadrupole_coupling_size_MHz": 43.2, "highest_NQR_line_MHz": 11.9}, "N": {"Vzz_1e21_V_per_m2": 0.28, "asymmetry": 0.3, "isotope": "14N", "quadrupole_coupling_size_MHz": 0.14, "highest_NQR_line_MHz": 0.115}}}, "ground_state": {"method": "r²SCAN", "program": "dft", "energy_above_hull_meV_per_atom": 61, "magnetic_order": "antiferromagnetic"}, "notes_on_the_results": {"notes": ["By Löwdin's projections, Mn1's d orbitals hold 5.57 electrons, and dxy + dx²−y² − (dxz + dyz)/2 − dz² is +0.11, with z along the axis of Vzz; Mn2's d orbitals hold 5.56 electrons, and dxy + dx²−y² − (dxz + dyz)/2 − dz² is +0.02, with z along the axis of Vzz. These counts move charge from anions to cations, so they compare only between sites with like neighbours, and to about 0.03 electron. A positive imbalance makes Vzz more positive, but uneven p orbitals, which aren't counted, often outweigh it.", "At Ru and N, a coarser mesh of k-points may change the gradient by up to a quarter, or by 0.04 × 10²¹ V/m² where it is small.", "Where the asymmetry is near 1, Vzz's sign and axis say little.", "The remaining notes are on the crystal's structure and ground state.", "In its magnetic order, a distortion shifts atoms by up to 0.09 Å, which is averaged out in the structure that is given."]}, "run_times": {"this_property": ["r²SCAN single point with electric field gradients, 2 runs (10 atoms, spin-polarised): 1.7 min (1,536 k-points) and 3.5 min (3,456 k-points) on 16 vCPUs (AMD EPYC).", "r²SCAN single point (10 atoms, 864 k-points, spin-polarised): 80 s on 16 vCPUs (AMD EPYC).", "Together these used 1.7 vCPU-hours."]}}